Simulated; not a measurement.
{"material": "I4₁md NbAs(001) on Fm-3m Co₂FeAl(111)", "family": "joints between two conductors", "design": {"substrate": "Co2FeAl", "film": "NbAs", "fit": 1}, "method": "One abrupt interface between two stoichiometric slabs in vacuum, at 0 K, with the film strained to the substrate. Indices are on the axes of each space group's standard setting. Each crystal was relaxed beforehand in r²SCAN+rVV10 in VASP. The learned potential PET-MAD ranked its faces and endings, and with D3 chose the arrangement, and but for magnetic metals and some other magnets set the film's thinning and inner displacements and each slab's far face, which DFT holds as they are. On earlier builds of our DFT code (PAW, 480 eV, dipole correction), r²SCAN+rVV10 first relaxed up to 6 Å on each side of the interface, and the same atoms of each slab alone, for up to three pairs of endings. The reported pair is the one that then had the highest work of separation less the cost of its two cuts, which is the potential's less what the bare slabs gain in DFT. The (001) of NbAs is cut with its metal outermost. Wherever its bare slab's outer plane isn't yet wholly of As, the method starts that slab again with its outer bilayer slid and turned over, so that each Nb lies over an atom of As in the next bilayer, and each As over one of Nb. The film is then joined to the substrate again. PET-MAD, with D3, tries 48 placings of the two relaxed slabs as rigid bodies, and r²SCAN+rVV10 relaxes the best. That cell ends 0.24 J/m² above the first, so the first is reported. In the reported joined cell, NbAs's outer plane is still wholly of Nb. The other bare slab is the search's own, and may not be its lowest.", "check_against_measurements": {"summary": "The works were compared with published values for 30 pairs. The 6 pairs of solid elements, whose values rest on estimated surface energies, were 0.27 J/m² off (root mean square), but the 24 of a metal on a carbide, nitride or boride, mostly measured as liquid drops and then raised by 28% (the median by which the solid metals' calculated surface energies exceed their liquids' measured surface tensions), were 1.3 J/m² too high on average, and their differences hardly beat predicting none (1.15 against 1.26 J/m²). The work functions of 41 faces, nearly all of elements, were 0.31 eV off, and 0.11 eV too low on average. Works between other compounds, and the distance, are unchecked. About a fifth of the library was added after this comparison: most of its magnets, ordered alloys and semimetals, every crystal of over 24 atoms, and those with Pr, Nd or a noble gas.", "properties": {"work of separation": {"bar": "missed, with an error in a change of 1.18 J/m², against a bar of 0.45 and 1.44 for predicting no change", "least_change_taken_as_resolved": "1.45 J/m²"}, "contact potential": {"bar": "missed, with an error in a change of 0.41 eV, against a bar of 0.30 and 0.82 for predicting no change", "least_change_taken_as_resolved": "0.45 eV"}}}, "warnings": ["Nothing tests how far the two crystals would react in time, or whether this interface could be grown. Other faces, endings or oxygen contents can give very different values."], "caution": "Some of these results are doubtful; see the notes after them.", "substrate": {"formula": "Co2FeAl", "space_group": "Fm-3m", "lattice_lengths_A": [5.644, 5.644, 5.644], "face": "(111)", "cells_in_the_ending": 1, "outer_planes_before_relaxing": "Co, Fe at 0.8 Å, Co at 1.6 Å, Al at 2.4 Å", "on_the_relaxed_bare_face": "each element's outermost atom lies at a depth of 0.0 Å for Co, 0.8 Å for Fe and 2.4 Å for Al", "bare_work_function_eV": 4.03}, "film": {"formula": "NbAs", "space_group": "I4_1md", "lattice_lengths_A": [3.454, 3.454, 11.718], "face": "(001)", "cells_in_the_ending": 1, "outer_planes_before_relaxing": "Nb, As at 1.0 Å, Nb at 2.9 Å", "on_the_relaxed_bare_face": "each element's outermost atom lies at a depth of 0.0 Å for As and 1.0 Å for Nb", "note": "The lattice lengths are the unstrained crystal's, and the bare levels the strained film's.", "bare_work_function_eV": 4.44}, "fit": "6 cells of NbAs(001) on 5 of Co₂FeAl(111), with [100] along [1-21], in 69.0 Å² and 128 atoms; the film is strained by +0.1% and −3.7% in the plane and +2.1% along its normal", "values": {"work_of_separation_J_per_m2": 3.07, "shortest_distance_across_A": 2.38, "contact_potential_eV": 0.41}, "standard_errors": {}, "definitions": {"work_of_separation_J_per_m2": "The energy to part the interface into two relaxed slabs, with the film still strained.", "shortest_distance_across_A": "The shortest distance between an atom of the substrate and one of the film.", "contact_potential_eV": "The film's work function less the substrate's, on the bare faces that join."}, "search": ["the learned potential PET-MAD, with D3's dispersion, relaxed 30 placings of 3 pairs of endings, and has a work of separation of 5.39 J/m² for this one, against its own bare slabs", "Co₂FeAl ends, before relaxing and in one cell of its face, in Co, Fe at 0.8 Å, Co at 1.6 Å, Al at 2.4 Å", "NbAs ends, before relaxing and in one cell of its face, in Nb, As at 1.0 Å, Nb at 2.9 Å", "the potential has no spin, and was given Ni in place of Co and Cr in place of Fe", "in the search, ferromagnetic Co₂FeAl kept its bulk's structure throughout"], "other_endings": ["ranked 0.59 J/m² behind, before the first pair was started again, was the pair with Co₂FeAl ending in Fe, Co at 0.8 Å, Al at 1.6 Å, Co at 2.4 Å", "ranked 0.60 J/m² behind, before the first pair was started again, was the pair with Co₂FeAl ending in Al, Co at 0.8 Å, Fe at 1.6 Å, Co at 2.4 Å", "only the first pair of endings was started again, so the others' values aren't given"], "bonding": "shortest distance across 2.38 Å (Nb–Co, the film's atom first); contacts within 1.17 times their covalent radii and 0.7 Å of both atoms' shortest: Nb–Co 24.7 per nm² at 2.38–3.08 Å, As–Co 7.3 per nm² at 2.52–2.82 Å, Nb–Fe 10.2 per nm² at 2.61–3.21 Å", "structure": {"cell_A": [[0.0, 6.912, 0.0], [-9.977, -3.456, 0.0], [0.0, 0.0, 38.4]], "symbols": "Al Co Fe Co Al Co Fe Co Al Co Fe Co Al Co Fe Co Al Co Fe Co Al Co Fe Co Al Co Fe Co Al Co Fe Co Al Co Fe Co Al Co Fe Co Al Co Fe Co Al Co Fe Co Al Co Fe Co Al Co Fe Co Al Co Fe Co Al Co Fe Co Al Co Fe Co Al Co Fe Co Al Co Fe Co Al Co Fe Co As Nb As Nb As Nb As Nb As Nb As Nb As Nb As Nb As Nb As Nb As Nb As Nb As Nb As Nb As Nb As Nb As Nb As Nb As Nb As Nb As Nb As Nb As Nb As Nb", "substrate_atoms": 80, "positions_from_the_learned_potential_A": [[-5.99, 1.15, 7.38], [-7.98, 2.3, 8.2], [-7.98, -0.0, 9.01], [-5.99, 1.15, 9.83], [-7.98, 2.3, 10.64], [-7.98, -0.0, 11.46], [-5.99, 1.15, 12.27], [-7.98, 2.3, 13.09], [-7.98, -0.0, 13.9], [-5.99, 1.15, 14.72], [-7.98, 2.3, 15.53], [-7.98, -0.0, 16.34], [-5.99, 1.15, 17.16], [-7.98, 2.3, 17.97], [-7.98, -0.0, 18.79], [-5.99, 1.15, 19.6], [-2.0, 1.15, 7.38], [-3.99, 2.3, 8.2], [-3.99, -0.0, 9.01], [-2.0, 1.15, 9.83], [-3.99, 2.3, 10.64], [-3.99, -0.0, 11.46], [-2.0, 1.15, 12.27], [-3.99, 2.3, 13.09], [-3.99, -0.0, 13.9], [-2.0, 1.15, 14.72], [-3.99, 2.3, 15.53], [-3.99, -0.0, 16.34], [-2.0, 1.15, 17.16], [-3.99, 2.3, 17.97], [-3.99, -0.0, 18.79], [-2.0, 1.15, 19.6], [-3.99, 4.61, 7.38], [-5.99, -1.15, 8.2], [-5.99, 3.46, 9.01], [-3.99, 4.61, 9.83], [-5.99, -1.15, 10.64], [-5.99, 3.46, 11.46], [-3.99, 4.61, 12.27], [-5.99, -1.15, 13.09], [-5.99, 3.46, 13.9], [-3.99, 4.61, 14.72], [-5.99, -1.15, 15.53], [-5.99, 3.46, 16.34], [-3.99, 4.61, 17.16], [-5.99, -1.15, 17.97], [-5.99, 3.46, 18.79], [-3.99, 4.61, 19.6], [-7.98, -2.3, 7.38], [-9.98, -1.15, 8.2], [0.0, 0.0, 9.01], [-7.98, -2.3, 9.83], [-9.98, -1.15, 10.64], [0.0, 0.0, 11.46], [-7.98, -2.3, 12.27], [-9.98, -1.15, 13.09], [0.0, 0.0, 13.9], [-7.98, -2.3, 14.72], [0.0, 2.3, 15.53], [0.0, 0.0, 16.34], [-7.98, -2.3, 17.16], [0.0, 2.3, 17.97], [0.0, 0.0, 18.79], [-7.98, -2.3, 19.6], [-0.0, 4.61, 7.38], [-2.0, 5.76, 8.2], [-2.0, 3.46, 9.01], [-0.0, 4.61, 9.83], [-2.0, 5.76, 10.64], [-2.0, 3.46, 11.46], [0.0, 4.61, 12.27], [-2.0, 5.76, 13.09], [-2.0, 3.46, 13.9], [0.0, 4.61, 14.72], [-2.0, 5.76, 15.53], [-2.0, 3.46, 16.34], [0.0, 4.61, 17.16], [-2.0, 5.76, 17.97], [-2.0, 3.46, 18.79], [0.0, 4.61, 19.6], [-0.78, 6.27, 31.02], [-9.09, 1.09, 30.03], [-9.09, 2.81, 28.05], [-0.77, 4.54, 27.05], [-9.09, 1.08, 25.07], [-0.77, 6.28, 24.06], [-0.81, 1.06, 22.09], [-2.42, -0.75, 21.06], [-0.78, 2.81, 31.02], [-9.09, -2.37, 30.03], [-9.09, -0.64, 28.05], [-0.77, 1.09, 27.05], [-9.08, -2.37, 25.07], [-0.77, 2.8, 24.06], [-0.75, 4.55, 22.15], [-2.47, 2.9, 21.22], [-4.1, -0.64, 31.02], [-2.44, 4.54, 30.03], [-2.44, -0.64, 28.05], [-4.1, 4.54, 27.05], [-2.44, 4.54, 25.07], [-4.1, -0.62, 24.08], [-4.12, 1.02, 22.04], [-5.78, -0.79, 21.03], [-4.1, 2.81, 31.02], [-2.44, 1.09, 30.03], [-2.44, 2.81, 28.05], [-4.1, 1.09, 27.05], [-2.43, 1.09, 25.07], [-4.1, 2.8, 24.06], [-4.1, 4.59, 22.21], [-5.75, 2.93, 21.23], [-7.43, -0.64, 31.02], [-5.76, 4.54, 30.03], [-5.76, -0.64, 28.05], [-7.42, -2.37, 27.05], [-5.76, 4.54, 25.07], [-7.42, -0.63, 24.07], [-7.39, 1.04, 22.06], [-9.12, -0.66, 21.13], [-7.43, 2.81, 31.02], [-5.76, 1.09, 30.03], [-5.76, 2.81, 28.05], [-7.42, 1.09, 27.05], [-5.76, 1.09, 25.07], [-7.43, 2.8, 24.06], [-7.46, -2.34, 22.18], [-9.05, 2.83, 21.17]], "relaxed_positions_A": [[-5.99, 1.15, 7.38], [-7.98, 2.3, 8.2], [-7.98, 0.0, 9.01], [-5.99, 1.15, 9.83], [-7.98, 2.3, 10.64], [-7.98, 0.0, 11.46], [-5.99, 1.15, 12.27], [-7.98, 2.3, 13.09], [-7.98, 0.0, 13.9], [-5.98, 1.15, 14.72], [-7.98, 2.3, 15.54], [-7.98, -0.0, 16.36], [-5.98, 1.15, 17.12], [-7.99, 2.27, 18.05], [-8.01, -0.0, 18.76], [-6.11, 1.16, 19.5], [-2.0, 1.15, 7.38], [-3.99, 2.3, 8.2], [-3.99, 0.0, 9.01], [-2.0, 1.15, 9.83], [-3.99, 2.3, 10.64], [-3.99, 0.0, 11.46], [-2.0, 1.15, 12.27], [-3.99, 2.3, 13.09], [-3.99, 0.0, 13.9], [-2.0, 1.15, 14.72], [-3.99, 2.3, 15.54], [-3.99, -0.0, 16.38], [-1.99, 1.15, 17.14], [-3.99, 2.28, 18.09], [-3.99, 0.04, 18.82], [-1.8, 1.15, 19.52], [-3.99, 4.61, 7.38], [-5.99, -1.15, 8.2], [-5.99, 3.46, 9.01], [-3.99, 4.61, 9.83], [-5.99, -1.15, 10.64], [-5.99, 3.46, 11.46], [-3.99, 4.61, 12.27], [-5.99, -1.15, 13.09], [-5.99, 3.46, 13.9], [-3.99, 4.61, 14.74], [-5.98, -1.15, 15.54], [-5.98, 3.46, 16.33], [-4.0, 4.61, 17.18], [-5.97, -1.14, 18.09], [-5.97, 3.46, 18.69], [-4.0, 4.55, 19.63], [-7.98, -2.3, 7.38], [-9.98, -1.15, 8.2], [0.0, 0.0, 9.01], [-7.98, -2.3, 9.83], [-9.98, -1.15, 10.64], [0.0, 0.0, 11.46], [-7.98, -2.3, 12.27], [-9.98, -1.15, 13.09], [0.0, 0.0, 13.9], [-7.98, -2.3, 14.73], [0.0, 2.3, 15.54], [0.01, -0.0, 16.35], [-7.96, -2.31, 17.17], [0.02, 2.28, 18.06], [0.04, -0.02, 18.72], [-7.87, -2.37, 19.62], [0.0, 4.61, 7.38], [-2.0, 5.76, 8.2], [-2.0, 3.46, 9.01], [0.0, 4.61, 9.83], [-2.0, 5.76, 10.64], [-2.0, 3.46, 11.46], [0.0, 4.61, 12.27], [-2.0, 5.76, 13.09], [-2.0, 3.46, 13.9], [0.0, 4.61, 14.73], [-2.0, 5.76, 15.54], [-2.0, 3.46, 16.33], [-0.01, 4.6, 17.16], [-2.02, 5.77, 18.08], [-2.02, 3.45, 18.68], [-0.17, 4.56, 19.6], [-0.79, 6.11, 30.99], [-9.11, 0.93, 30.01], [-9.1, 2.65, 28.03], [-0.79, 4.38, 27.03], [-9.11, 0.92, 25.03], [-0.78, 6.11, 24.0], [-0.82, 0.88, 22.02], [-2.39, -0.89, 20.94], [-0.79, 2.65, 30.99], [-9.11, -2.53, 30.01], [-9.1, -0.8, 28.03], [-0.79, 0.93, 27.03], [-9.1, -2.54, 25.03], [-0.8, 2.64, 24.0], [-0.77, 4.39, 22.07], [-2.56, 2.72, 21.14], [-4.12, -0.8, 30.99], [-2.46, 4.38, 30.01], [-2.45, -0.8, 28.03], [-4.11, 4.38, 27.03], [-2.45, 4.38, 25.03], [-4.11, -0.77, 24.02], [-4.14, 0.85, 21.99], [-5.8, -0.95, 20.89], [-4.12, 2.65, 30.99], [-2.46, 0.93, 30.01], [-2.45, 2.65, 28.03], [-4.11, 0.93, 27.03], [-2.44, 0.93, 25.03], [-4.12, 2.63, 24.03], [-4.09, 4.46, 22.14], [-5.72, 2.78, 21.19], [-7.45, -0.8, 30.99], [-5.78, 4.38, 30.01], [-5.78, -0.8, 28.03], [-7.44, -2.53, 27.03], [-5.78, 4.38, 25.03], [-7.45, -0.79, 24.01], [-7.4, 0.86, 21.98], [-9.21, -0.85, 21.03], [-7.45, 2.65, 30.99], [-5.78, 0.93, 30.01], [-5.78, 2.65, 28.03], [-7.44, 0.93, 27.03], [-5.78, 0.93, 25.04], [-7.43, 2.64, 24.01], [-7.47, -2.49, 22.11], [-8.98, 2.64, 21.08]], "largest_force_eV_per_A": 0.066}, "notes_on_the_results": {"warnings": ["Alone, the slab of NbAs has rearranged, moving an atom of Nb by 2.1 Å. Its bare levels are that slab's, and the work is measured against it.", "The new slab is one more start, and not a search of the face's reconstructions, and the second joined cell is one more placing. A lower joined cell would have a higher work, and could have another line-up and dipole. The comparison with measurements had each search's own bare slabs and joined cell, so it doesn't test a work that is found this way.", "The pairs of endings were ranked before this one was started again, and another could come first if it were too. The standard errors don't allow for that."]}, "run_times": ["structure search with the learned potential PET-MAD and D3 (128 atoms): 150 s on 16 vCPUs (AMD EPYC).", "r²SCAN+rVV10 relaxation of a slab in our DFT code, 8 runs (48 to 128 atoms): 159 to 3,985 s each on 16 vCPUs (AMD EPYC, Intel Xeon).", "r²SCAN+rVV10 single point of a slab in our DFT code, 3 runs (128 atoms): 754 to 884 s each on 60 vCPUs (AMD EPYC).", "r²SCAN+rVV10 single point of a slab in our DFT code, 4 runs (48 to 80 atoms): 45 to 936 s each on 16 vCPUs (AMD EPYC, Intel Xeon).", "r²SCAN+rVV10 single point of a slab, with spin, in our DFT code, 2 runs (128 atoms): 515 to 535 s each on 32 vCPUs (AMD EPYC, Intel Xeon).", "r²SCAN+rVV10 single point of a slab, with spin, in our DFT code (80 atoms): 163 s on 16 vCPUs (AMD EPYC).", "r²SCAN+rVV10 single point of a slab in our DFT code, 2 runs (48 atoms): 406 to 518 s each on 8 vCPUs (Intel Xeon).", "r²SCAN+rVV10 relaxation of a slab in our DFT code (48 atoms): 86 s on 8 vCPUs (AMD EPYC).", "search of a film's placings with the learned potential PET-MAD and D3 (128 atoms): 63 s on 16 vCPUs (Intel Xeon).", "r²SCAN+rVV10 relaxation of a slab in our DFT code (128 atoms): 1,454 s on 32 vCPUs (AMD EPYC)."]}